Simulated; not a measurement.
{"film": "amorphous InGaZnO₄", "defect": "one added H", "method": "Plane-wave PAW DFT in VASP 6.6.1, with the potentials In_d, Ga_d_GW, Zn, O and H, at 450 eV, in a periodic amorphous cell of about 72 metal atoms, made self-consistent at the one k-point (¼, ¼, ¼). Each run begins with a rough one in PBEsol, which in a charged cell gives a BRMIX warning, as it starts from neutral atoms. Every run is a single point at a structure that r²SCAN relaxed in our DFT code, in a cell that a learned potential had quenched. A defect's structure is a minimum from a search about one site. It needn't be the lowest there, nor its charge the stable one. The cell has one defect for about 100 O, and a uniform background cancels any charge. Its O are matched to the perfect film's by the least movement, which also names any vacant site, and a distance from the defect is from the nearest of that site and its H. r²SCAN and LAK are meta-GGAs, and HSE06 is a screened hybrid. A quadrupole coupling, as NMR sees it, is C_Q = eQV_zz/h, where V_zz is the largest principal value in size of the electric field gradient at the nucleus, with the atoms at rest and no spin. η is that tensor's asymmetry, from 0 to 1, and near 1 the sign of C_Q means little. Q is 2.85783 for ²H, −25.58 for ¹⁷O, 772 for ¹¹⁵In, 107 for ⁷¹Ga and 122 for ⁶⁷Zn, in mb (Pyykkö, Mol. Phys. 116, 1328, 2018), the last good to 8%. The cores are frozen, so their polarisation is left out. The atoms described are any H, any hydroxyl's O, the nearest metal to any H on metal and, where electrons are trapped, the nearby metal or pair of metals whose spheres gain most s electrons in r²SCAN. Beside an H, those must also match the metals that hold the electrons in our DFT code. If that leaves no O or no metal, the most changed one is added, which is that within 4 Å whose 1s level the defect moves most, up or down. In, Ga and Zn count as bonded to O within 2.65, 2.35 and 2.5 Å, and to H within 2.45, 2.2 and 2.25, and H to O within 1.3.", "film's_making": "The film is modelled by 8 cubic, periodic and stoichiometric cells of 168 atoms, with no surface and no hydrogen of their own. A learned potential cooled each from a melt, at 10 K/ps from 1,900 to 700 K, at no pressure. r²SCAN relaxed the cells to zero pressure, though a cube keeps a shear stress of about 1 GPa, and aged them: it put a vacancy (neutral, and +2) or a proton at each O, or a hydride beside each metal atom, relaxed, undid that and relaxed again, and kept any form that was over 0.04 eV lower with no O–O or metal–metal bond. A wider search can still find lower ones. A sputtered or ALD film isn't made so, and its structure may differ.", "known_errors": "Against PySCF's r²SCAN with all electrons in 11 small molecules, the gradients at In, Ga and Zn were on average 10 to 12% too small with the usual potentials, and 2 to 4% with semicore ones, which free the next s and p shells. With either they were about 4% too small at O, and 3% too large at H. In four cells of amorphous InGaZnO₄, semicore potentials raised In's by 10%, Ga's by 9% and Zn's by 4%. No value here is corrected for that. In five defects' cells with the usual potentials, a cutoff of 600 eV or four k-points moved an element's in r²SCAN by under 1% on average. No larger cell was tried, and no second code has repeated a film.", "lab_check": "Against seven measured couplings of Zn, Ga and O in crystalline oxides and hydroxides, r²SCAN's median miss was 20%, which misses our bar of 15%, LAK's 20% and HSE06's 18%. r²SCAN's were 20 to 26% too small at three Ga, 43% at the one Zn, and up to 17% too large at three O. With semicore potentials, which we tried afterwards, its median miss was 18%. We found none at In or H, or in a film.", "series": "Quadrupole couplings: added H atoms in amorphous InGaZnO₄", "cell": {"name": "cell 6, site 73", "atoms_with_no_defect": "In24 Ga24 Zn24 O96", "side_Å": 12.75, "film's_density_g/cm³": 5.84}, "charge": "−1", "hydrogen_is": "H on metal", "atoms_within_4_Å_of_the_defect_or_described_below,_by_their_numbers_in_this_cell,_xyz_in_Å": "H 168: 0.00 0.00 0.00; Zn 58: -0.71 1.38 -0.69; Ga 32: -0.08 -1.36 -1.27; O 164: -0.37 0.28 -2.39; O 134: 0.36 -2.52 0.32; O 111: 2.59 0.22 0.77; O 105: -2.11 -0.35 1.74; O 109: -1.88 -1.87 -0.76; In 7: -1.52 -2.31 1.25; O 140: 0.90 2.61 -1.27; O 73: 1.62 -1.50 -2.16; O 84: -2.66 1.64 -0.87; O 128: -1.06 3.04 0.63; In 0: 1.66 0.72 -2.76; In 17: 1.99 0.96 2.63; Zn 56: 2.84 1.92 -0.19; O 87: -0.04 1.36 3.19; Ga 25: -1.18 -0.03 3.27; O 96: 1.92 2.87 1.28; O 77: -0.59 -1.79 3.32; In 3: -3.56 0.92 1.04; Ga 35: 0.59 3.79 0.28; Ga 41: 1.85 -3.36 0.92; O 158: -0.85 -2.17 -3.21", "about_this_form": ["This form came from a search for H on metal, which usually isn't the lowest at this charge: in r²SCAN a hydroxyl beside a metal–metal bond is often lower."], "nuclei": [{"nucleus": "²H of atom 168", "is": "an H on metal", "neighbours_(and_how_many_O_each_metal_has)": "Zn at 1.70 Å (4 O), Ga at 1.86 Å (5 O); nearest O at 2.43 and 2.57 Å", "C_Q_MHz": {"r²SCAN": 0.037, "LAK": 0.038, "HSE06": 0.039}, "η": {"r²SCAN": 0.86, "LAK": 0.84, "HSE06": 0.86}}, {"nucleus": "¹⁷O of atom 164", "is": "the most changed O within 4 Å", "neighbours_(and_how_many_O_each_metal_has)": "Zn at 1.94 Å (5 O), Ga at 2.00 Å (5 O), Zn at 2.05 Å (4 O), In at 2.11 Å (6 O)", "from_the_defect_Å": 2.43, "in_the_perfect_film": "Ga at 1.93 Å (5 O), Zn at 1.94 Å (4 O), Zn at 2.13 Å (5 O), In at 2.16 Å (6 O)", "moved_from_there_Å": 0.45, "in_the_perfect_film_in_r²SCAN": {"C_Q_MHz": -1.06, "η": 0.27}, "C_Q_MHz": {"r²SCAN": -2.28, "LAK": -2.13, "HSE06": -2.46}, "η": {"r²SCAN": 0.67, "LAK": 0.74, "HSE06": 0.62}}, {"nucleus": "⁶⁷Zn of atom 58", "is": "the nearest metal to an H on metal", "neighbours": "O at 1.97, 2.05, 2.12 and 2.15 Å; H at 1.70 Å; nearest metal Ga at 2.87 Å", "from_the_defect_Å": 1.7, "in_the_perfect_film": "O at 1.91, 1.94, 2.00 and 2.05 Å; nearest metal Ga at 2.84 Å", "moved_from_there_Å": 0.46, "in_the_perfect_film_in_r²SCAN": {"C_Q_MHz": 47.5, "η": 0.15}, "C_Q_MHz": {"r²SCAN": -12.7, "LAK": -13.1, "HSE06": -13.2}, "η": {"r²SCAN": 0.7, "LAK": 0.69, "HSE06": 0.64}}], "other_atoms_within_4_Å": {"columns": "the atom (and its neighbours), its distance from the defect in Å, C_Q in MHz in the perfect film in r²SCAN, the same here in r²SCAN, LAK and HSE06, and η here in r²SCAN", "rows": ["Ga 32 (5 O and 1 H, was 5 O) 1.86 22.2 16.8 16.7 17.2 0.84", "O 134 (InGa2) 2.57 5.42 5.75 5.31 6.03 0.49", "O 111 (In2Zn) 2.72 3.94 4.54 4.24 4.72 0.55", "O 105 (In2Ga) 2.76 4.23 5.14 4.78 5.40 0.17", "O 109 (InGa2) 2.76 5.50 5.87 5.49 6.08 0.30", "In 7 (5 O) 3.03 -222 211 208 222 0.73", "O 140 (InGa2Zn2) 3.04 1.46 2.31 2.17 2.43 0.38", "O 73 (In3Ga) 3.08 2.49 2.69 2.61 -2.77 0.96", "O 84 (In2Zn2) 3.24 -2.74 -2.41 -2.22 -2.54 0.34", "O 128 (InGaZn2) 3.28 3.50 2.91 2.67 3.10 0.77", "In 0 (6 O) 3.30 -182 -203 -203 -216 0.14", "In 17 (6 O) 3.43 175 184 180 191 0.76", "Zn 56 (5 O) 3.44 24.6 21.3 21.8 21.8 0.84", "O 87 (InGa2) 3.46 4.33 4.61 4.34 4.75 0.58", "Ga 25 (4 O) 3.48 -18.4 -18.7 -18.7 -19.4 0.14", "O 96 (In2GaZn) 3.68 3.29 3.25 3.06 3.41 0.84", "O 77 (InGa2Zn) 3.82 -2.36 -2.36 -2.23 -2.50 0.37", "In 3 (6 O) 3.83 180 155 153 161 0.60", "Ga 35 (5 O) 3.85 -7.1 6.6 6.7 6.9 0.77", "Ga 41 (4 O) 3.94 12.6 -14.3 -14.4 -15.0 1.00", "O 158 (InGa2Zn) 3.96 -2.27 -2.59 -2.47 -2.67 0.68"]}, "run_times": ["r²SCAN ground state, with core levels and field gradients, in VASP, 2 runs (168 to 169 atoms): 469 to 497 s each on 16 vCPUs (Intel Xeon).", "LAK ground state, with core levels and field gradients, in VASP (169 atoms): 1,222 s on 16 vCPUs (AMD EPYC).", "HSE06 ground state, with core levels and field gradients, in VASP (169 atoms): 4,606 s on 16 vCPUs (AMD EPYC)."]}